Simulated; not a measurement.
{"title": "Selective deposition: Ru(tmm)(CO)₃ [tricarbonyl(trimethylenemethane)ruthenium] on a layer of the inhibitor SiMe₃(NMe₂) [(dimethylamino)trimethylsilane] on amorphous InGaZnO₄ with 6.9 OH per nm²", "layer": {"each_molecule_binds_by": "SiMe₃(NMe₂) + H* → SiC₃H₉* + C₂H₇N", "molecules_in_the_full_cell": 4, "molecules_per_nm2": 3.4, "note": "The layer is taken as given here, whether or not it would form and last at a process's temperature."}, "notation": "A star marks what is bound to the surface, and an inhibitor's group is written as its formula in square brackets.", "series": [{"series": "Selective deposition: Ru(tmm)(CO)₃ [tricarbonyl(trimethylenemethane)ruthenium] on a layer of SiMe₃(NMe₂) [(dimethylamino)trimethylsilane] on each surface", "what_changes": "the surface"}, {"series": "Selective deposition: each precursor on a layer of SiMe₃(NMe₂) [(dimethylamino)trimethylsilane] on amorphous InGaZnO₄ with 6.9 OH per nm²", "what_changes": "the precursor"}, {"series": "Selective deposition: Ru(tmm)(CO)₃ [tricarbonyl(trimethylenemethane)ruthenium] on a layer of each inhibitor on amorphous InGaZnO₄ with 6.9 OH per nm²", "what_changes": "the inhibitor"}], "method": {"slab": "The slab was cut from a glass that the learned potential PET-MAD-S 1.6 quenched from the melt, and that r²SCAN+rVV10 relaxed to zero stress. Its lower part is held, and carries three split water molecules. That potential placed the water, and annealed the slab, and r²SCAN+rVV10 then chose among several forms. Learned potentials proposed the layer's packing. For this record DFT relaxed all but the 49 held atoms of the slab's 153 (Ga₁₂In₁₂Zn₁₂Si₄C₁₂H₄₆O₅₅), in a periodic cell of 10.83 by 10.76 Å at 88° (1.16 nm²) that is 32.5 Å high. Those atoms and that height are the full layer's.", "dft": "Plane-wave PAW DFT, with a cutoff of 540 eV (around which the plane waves fade out), the Γ point alone, Gaussian smearing of 0.01 eV and a dipole correction. Each gas is one molecule in a box, at the same cutoff. Structures were converged on r²SCAN+rVV10's own forces, to 0.05 eV/Å, or at worst 0.1, unless a doubt says otherwise, by our optimiser, in which a learned potential only chooses the next point. Each energy is then a single point with a search for lower electronic states, magnetic ones included. The values in HSE06-D3(BJ), optB88-vdW and rev-vdW-DF2 are such single points on r²SCAN+rVV10's structures, and not those methods' own minima or saddles.", "search": "The structures were proposed by the potential PET-MAD (PET-MAD-S 1.6, learned from r²SCAN without spin), with D3(BJ) added. For binding, the whole precursor was dropped on the layer from up to 32 starts, and the lowest were briefly annealed with the layer. A reaction's own start counts as bound too, unless the potential's way in to it has a hump that would hinder it. A lower start behind such a hump is noted, or listed as a reaction if it binds by over 1.8 eV. Each search's energies count from the lowest, in DFT, of a few forms of the layer alone, among them any lower one that it had itself made. These reactions were searched, unless a note says otherwise: the sort that is fastest on the clean face and up to two others, at the roomiest places that the layer leaves, and the likeliest of a few sorts of attack on the inhibitor. For each, the precursor was lowered into the layer from up to 32 starts, held with its bonds half made, and annealed. The lowest structures were climbed to saddles, or scanned along those bonds. Where the top was low, the precursor was also drawn back out by stages, to look for a higher point on its way in. DFT then converged the best path's top and its products, but didn't follow the path between them. A saddle has a negative curvature in DFT along the reacting bonds, and may have soft unstable motions besides. Where none was reached, the top is a structure that springs held, without the springs' energy, which can lie above or below the true saddle. Where the way in has a top too, the values are for the one whose free energy at 500 K is estimated to be higher, and each rate takes whichever is higher by its own method and temperature. One search or more was repeated with springs that keep the face's reacting atoms or the attacked inhibitor in place, as its first path had strayed. That can also bar a real path, such as one that pulls an atom out of the face. A second learned potential also annealed some of the best structures, and its structure is used where DFT found that clearly lower. A lower pose or path, or another reaction altogether, may exist.", "states": "All of these are r²SCAN+rVV10's, unless a key names another method. An atom's number is its place in the cell, and a bonded neighbour is any atom within about 1.3 times the sum of the covalent radii, which at a saddle can be a mere contact. Energies count from the surface before the step, with any arriving gas far away. A slab's gap and edges are those of the whole thin slab at its k-points, surface states and underside included, so they aren't the material's own. The dipole is the whole cell's, and is positive where its positive end is on top. The room above a site is the mean distance to the inhibitors' nearest heavy atom from points 1.5, 3 and 4.5 Å above it, each counted up to 6 Å. Positions are those of the precursor and the atoms that hold it, with the vacuum along +z.", "rates": "Rates are by transition-state theory, from each named method's energies on r²SCAN+rVV10's structures, with a value for each temperature. The spread is the range of the methods' logarithms. rev-vdW-DF2 and optB88-vdW are close kin, so their agreement shows little. Gases are ideal, with their translation, rigid rotation, symmetry number and spin. Estimated vibrations come from a rule of ours, which turns a gas's rigid motions into soft vibrations and is fitted to calculated ones, so their prefactors are only typical ones. On 919 calculated states, most of them outside that fit, it misses the free energy's thermal part by 12% on average (about 13-fold in a rate at 280 °C), and by far more with bulky ligands, so it's shifted to match a like calculated state where there is one. For a bulky precursor that is bonded or reacting on an insulator's layer, that shift instead comes from fits of ours to how tightly its structure is held, made on about 4,000 calculated states. With each face left out in turn, they miss those states' thermal part by 5% on average (about threefold in a rate at 250 °C). They're less sure in the most crowded states, and at a top that is no saddle. Every site is taken to cover 0.2 nm², to match the calculated one, to ignore its neighbours and to trap each molecule that strikes it while it's empty. Desorption follows from that by detailed balance. “At once” marks a constant over kT/h, about 10¹³ s⁻¹, where this theory fails and no spread is given. A reaction's rate is how fast an unreacted site is converted for good, if that were its only reaction. A product can fall back until its by-product leaves, or until a further step uses it up, which is assumed to take a second. Only the time that a site spends unreacted is counted, so a rate can exceed that step's. The rate includes the wait for a molecule, so it can't exceed the collisions, and methods that all reach that limit may still differ on the barrier. Tunnelling, other conformers and a weakly bound molecule's free gliding are left out, so the spread isn't the whole error. These are single steps on an ideal face, and not rates of growth."}, "known_errors": ["This method's transition states missed our check against measurements: r²SCAN+rVV10 put 18 of 19, mostly of small molecules on silicon and metals, lower against the gas than experiments do, and was off by 0.38 eV on average (76% of their mean size, or 3.7 decades in a rate at 250 °C), and rev-vdW-DF2 by 0.30 eV (59%). A second check judged r²SCAN+rVV10's mean errors by pass marks that we fixed beforehand. Its measurements are mostly of small molecules, and its desorptions mostly of weakly bound ones, near 200 K. The 55 free-energy barriers to desorption from metals were 22% off, mostly too high, which passes, but is no better than guessing one value for all (rev-vdW-DF2 was 30% off, mostly too low, and misses). Without Au and Ag r²SCAN+rVV10's error is 32%, which would miss. The 31 on bare oxides and graphite were 18% off, which passes (rev-vdW-DF2 was 29% off, and misses). The 20 prefactors of desorption were 1.5 decades off, mostly too high, which only just passes, but is no better than guessing one value for all. The 16 free-energy barriers to a first reaction on metals were 26% off, mostly too low, which misses (rev-vdW-DF2 was 26% off, mostly too low, and misses). The 14 free-energy barriers to a layer's decomposition on metals were 51% off, mostly too high, which misses, and is no better than guessing one value for all (rev-vdW-DF2 was 50% off, and misses). The worst was four times too high, in a perfect layer that left its fragments no free site, and 3 more layers gave no value. The 10 chances that a precursor reacts at a collision were 4.2 decades off, too high in 8, which misses, and is no better than guessing one value for all (rev-vdW-DF2 was 4.0 decades off, too high in 8, and misses). About half of those references are our estimates from the dose that saturates a face, whereas the calculation is for its best site. The 12 chances that H₂ or CH₄ reacts at a collision with a metal were 1.6 decades off, too high in 12, which passes (rev-vdW-DF2 was 1.0 decades off, too high in 10, and passes). The 43 full layers' densities were 27% off, which misses. On metals the outcome was right for 42 of 43 molecules that react on heating, and 18 of 27 that leave whole, which misses. Another 5 of its slowest cases hadn't ended. No rate was checked for a precursor of Mo, Ru or Hf, on a native oxide, or for any precursor on a layer.", "The layer is one packing in a small periodic cell, on an ideal slab, and a missing molecule repeats in every cell. A real layer has a range of gaps, and boundaries and dirt, and can spread aside to make room. A co-reactant can also change it, as by hydrolysing a silane's remaining ligands. So these numbers don't say whether a real film grows. No barrier in a layer has been checked against a measurement.", "Forty cases on layers were searched again, from another seed and with twice the effort. In r²SCAN+rVV10, 76 bound states moved by 0.06 eV on average (5% of the binding), and three were lower by 0.2 to 0.9 eV. 126 reactions' tops moved by 0.15 eV (13% of their mean distance from the gas's level): 12 were lower by 0.2 to 1.3 eV, and 14 higher by 0.2 to 1.0. So the fastest rate at 250 °C moved over a hundredfold on 17 of 75 faces. Both searches share their potentials and their rules for sites, and can miss the same path.", "Outside the rates, energies are electronic ones, extrapolated to no smearing, with no zero-point, thermal or entropy terms and no spin–orbit coupling. They hold for this slab and coverage, and the slab's size wasn't varied for this case.", "These are calculated steps on ideal slabs, and no forecast of whether or where a film grows, even where the methods agree. A rule that we built on such steps called 22 of 50 published cases of selective deposition rightly (44%), where always saying “no selectivity” gets 25.", "The InGaZnO₄ slab isn't in its lowest form. The values here count from the slab as it was prepared, unless they say otherwise."], "doubts": ["This is one patch of 1.2 nm² of one glass, whose sites differ from each other and from other patches'."], "on_the_full_layer": {"the_layer_alone": {"room_above_the_roomiest_site_Å": 2.6, "gap_eV": {"r²SCAN+rVV10": 1.89, "HSE06-D3(BJ)": 3.03}, "band_edges_from_the_vacuum_eV": {"r²SCAN+rVV10": {"highest_filled": -5.84, "lowest_empty": -3.94}, "HSE06-D3(BJ)": {"highest_filled": -6.66, "lowest_empty": -3.63}}, "dipole_e_Å": -0.33}, "binding": {"value": {"quantity": "adsorption energy of the whole precursor, which is negative where it binds", "eV": {"r²SCAN+rVV10": -0.41, "HSE06-D3(BJ)": -0.46, "optB88-vdW": -0.56, "rev-vdW-DF2": -0.37}, "agreement": "The slab's 4 methods with dispersion agree on the sign, and span 0.19 eV, or 46% of r²SCAN+rVV10's value."}, "held_by": "no bond or hydrogen bond, going by distances", "shortest_distances_Å": {"its H to an inhibitor's H": 2.26}, "height_of_its_Ru_above_the_undisturbed_layer's_highest_heavy_atom_Å": 3.6, "bader_charge_of_the_bound_molecule_e": -0.01}, "reactions": [{"sort": "addition of the face's O–H to its tmm ligand and its Ru", "equation": "O–H* + Ru(tmm)(CO)₃ → O–Ru(CO)₃(tmm·H)*"}, {"sort": "loss of its CO to the gas", "equation": "Ru(tmm)(CO)₃ → Ru(tmm)(CO)₂* + CO"}], "not_searched": ["No attack on the inhibitor was searched, since none of the usual sorts suits it and this precursor."], "rates": {"celsius": [150, 250, 350], "gas_pressure_Pa": 10, "log10_collisions_with_a_site_per_second": [4.2, 4.2, 4.1], "the_whole_molecule": {"vibrations": "estimated", "entropy_of_adsorption_J_per_mol_K_at_250_C_and_1_bar": -184, "desorption": {"log10_rate_constant_per_second": {"r²SCAN+rVV10": ["at once", "at once", "at once"], "rev-vdW-DF2": ["at once", "at once", "at once"], "optB88-vdW": [12.2, "at once", "at once"], "HSE06-D3(BJ)": ["at once", "at once", "at once"]}}, "log10_share_of_sites_taken_if_it_did_not_react": {"r²SCAN+rVV10": [-9.7, -10.5, -11.0], "rev-vdW-DF2": [-10.2, -10.9, -11.3], "optB88-vdW": [-8.0, -9.1, -9.8], "HSE06-D3(BJ)": [-9.2, -10.1, -10.6], "spread": [2.2, 1.8, 1.5]}}, "reactions": [{"equation": "O–H* + Ru(tmm)(CO)₃ → O–Ru(CO)₃(tmm·H)*"}, {"equation": "Ru(tmm)(CO)₃ → Ru(tmm)(CO)₂* + CO"}]}}, "on_the_layer_with_one_molecule_missing": {"the_layer_alone": {"room_above_the_roomiest_site_Å": 3.1, "gap_eV": {"r²SCAN+rVV10": 1.87, "HSE06-D3(BJ)": 3.02}, "band_edges_from_the_vacuum_eV": {"r²SCAN+rVV10": {"highest_filled": -5.8, "lowest_empty": -3.93}, "HSE06-D3(BJ)": {"highest_filled": -6.64, "lowest_empty": -3.62}}, "dipole_e_Å": -0.32}, "binding": {"value": {"quantity": "adsorption energy of the whole precursor, which is negative where it binds", "eV": {"r²SCAN+rVV10": -0.61, "HSE06-D3(BJ)": -0.61, "optB88-vdW": -0.76, "rev-vdW-DF2": -0.48}, "agreement": "The slab's 4 methods with dispersion agree on the sign, and span 0.28 eV, or 46% of r²SCAN+rVV10's value."}, "held_by": "no bond or hydrogen bond, going by distances", "shortest_distances_Å": {"its O to the face's H": 2.3}, "height_of_its_Ru_above_the_undisturbed_layer's_highest_heavy_atom_Å": 1.6, "bader_charge_of_the_bound_molecule_e": -0.02}, "reactions": [{"sort": "addition of the face's O–H to its tmm ligand and its Ru", "equation": "O–H* + Ru(tmm)(CO)₃ → O–Ru(CO)₃(tmm·H)*"}, {"sort": "loss of its CO to the gas", "equation": "Ru(tmm)(CO)₃ → Ru(tmm)(CO)₂* + CO"}], "not_searched": ["No attack on the inhibitor was searched, since none of the usual sorts suits it and this precursor."], "rates": {"celsius": [150, 250, 350], "gas_pressure_Pa": 10, "log10_collisions_with_a_site_per_second": [4.2, 4.2, 4.1], "the_whole_molecule": {"vibrations": "estimated", "entropy_of_adsorption_J_per_mol_K_at_250_C_and_1_bar": -184, "desorption": {"log10_prefactor_per_second_at_250_C": 17.6, "arrhenius_activation_energy_eV_at_250_C": {"r²SCAN+rVV10": 0.49, "optB88-vdW": 0.65, "HSE06-D3(BJ)": 0.49}, "log10_rate_constant_per_second": {"r²SCAN+rVV10": [11.6, 12.8, "at once"], "rev-vdW-DF2": ["at once", "at once", "at once"], "optB88-vdW": [9.8, 11.3, 12.3], "HSE06-D3(BJ)": [11.6, 12.8, "at once"]}}, "log10_share_of_sites_taken_if_it_did_not_react": {"r²SCAN+rVV10": [-7.4, -8.6, -9.4], "rev-vdW-DF2": [-9.0, -9.9, -10.5], "optB88-vdW": [-5.6, -7.2, -8.2], "HSE06-D3(BJ)": [-7.4, -8.6, -9.4], "spread": [3.4, 2.7, 2.3]}}, "reactions": [{"equation": "O–H* + Ru(tmm)(CO)₃ → O–Ru(CO)₃(tmm·H)*"}, {"equation": "Ru(tmm)(CO)₃ → Ru(tmm)(CO)₂* + CO"}]}}, "run_times": ["annealing of the layer with the learned potential PET-MAD and D3(BJ), 2 runs (141 to 153 atoms): 342 to 558 s each on 16 vCPUs (Intel Xeon).", "search for the precursor's poses on the layer with the learned potential PET-MAD and D3(BJ), 2 runs (158 to 170 atoms): 584 to 1,114 s each on 16 vCPUs (Intel Xeon).", "search for the precursor's reaction in the layer with the learned potential PET-MAD and D3(BJ), 5 runs (158 to 170 atoms): 2,130 to 3,111 s each on 16 vCPUs (AMD EPYC, Intel Xeon).", "r²SCAN+rVV10 relaxation of a molecule in the DFT code, with the learned potential PET-MAD choosing the steps, 2 runs (2 to 17 atoms): 14 to 42 s each on 8 vCPUs (AMD EPYC).", "r²SCAN+rVV10 single point of a molecule in the DFT code, with a search for lower electronic states, 2 runs (2 to 17 atoms): 18 to 45 s each on 8 vCPUs (AMD EPYC).", "r²SCAN+rVV10 relaxation, with the learned potential PET-MAD choosing the steps, 13 runs (141 to 170 atoms): 31 to 262 s each on 16 vCPUs (AMD EPYC, Intel Xeon).", "anneals by molecular dynamics, and relaxations with a learned potential, and not DFT, 5 runs (158 to 170 atoms): 136 to 169 s each on one shared H100.", "r²SCAN+rVV10 single point, with a search for lower electronic states, 12 runs (141 to 170 atoms): 73 to 378 s each on 16 vCPUs (AMD EPYC, Intel Xeon).", "r²SCAN+rVV10 held relaxation, with the learned potential PET-MAD choosing the steps, 2 runs (170 atoms): 160 to 216 s each on 16 vCPUs (AMD EPYC, Intel Xeon).", "rev-vdW-DF2 single point, with a search for lower electronic states, 3 runs (141 to 153 atoms): 43 to 125 s each on 16 vCPUs (AMD EPYC, Intel Xeon).", "optB88-vdW single point, with a search for lower electronic states, 3 runs (141 to 153 atoms): 63 to 112 s each on 16 vCPUs (AMD EPYC, Intel Xeon).", "HSE06-D3(BJ) single point, with a search for lower electronic states, 3 runs (141 to 153 atoms): 296 to 694 s each on 16 vCPUs (AMD EPYC, Intel Xeon).", "rev-vdW-DF2 single point of a molecule in the DFT code, with a search for lower electronic states, 2 runs (2 to 17 atoms): 12 to 36 s each on 8 vCPUs (AMD EPYC).", "optB88-vdW single point of a molecule in the DFT code, with a search for lower electronic states, 2 runs (2 to 17 atoms): 10 to 38 s each on 8 vCPUs (AMD EPYC).", "HSE06-D3(BJ) single point of a molecule in the DFT code, with a search for lower electronic states (17 atoms): 16 s on one H200.", "rev-vdW-DF2 single points on 3 structures in the DFT code, with a search for lower electronic states (170 atoms): 261 s on 16 vCPUs (Intel Xeon).", "optB88-vdW single points on 3 structures in the DFT code, with a search for lower electronic states (170 atoms): 590 s on 16 vCPUs (Intel Xeon).", "HSE06-D3(BJ) single points on 3 structures in the DFT code, with a search for lower electronic states (170 atoms): 846 s on 16 vCPUs (AMD EPYC).", "r²SCAN+rVV10 search for a saddle in the DFT code, with the learned potential PET-MAD choosing the steps, 3 runs (158 atoms): 583 to 972 s each on 16 vCPUs (AMD EPYC, Intel Xeon).", "HSE06-D3(BJ) single point of a molecule in the DFT code, with a search for lower electronic states (2 atoms): 11 s on 8 vCPUs (AMD EPYC).", "rev-vdW-DF2 single points on 6 structures in the DFT code, with a search for lower electronic states (158 atoms): 571 s on 16 vCPUs (Intel Xeon).", "optB88-vdW single points on 6 structures in the DFT code, with a search for lower electronic states (158 atoms): 1,176 s on 16 vCPUs (Intel Xeon).", "HSE06-D3(BJ) single points on 6 structures in the DFT code, with a search for lower electronic states (158 atoms): 2,444 s on 16 vCPUs (AMD EPYC)."]}